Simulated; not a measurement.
{"formula": "Nd(IO3)3", "space_group": "P2_1/c", "property": "point defect", "of": {"defect": "interstitial Li"}, "method": {"name": "r²SCAN supercell at one k-point, searched from several starting structures in PBEsol, corrected for its size, and set against HSE06's band edges", "program": "VASP 6.6.1, with our DFT code for the band edges and the permittivity, and pydefect 0.10.1 for the correction"}, "notes": ["Charges from +1 to −1 were calculated, in a supercell of 104 atoms whose images lie 10.7 Å apart. There, at one mean-value k-point, away from Γ, VASP relaxed seven defect structures with PBEsol, and then, with r²SCAN, the best at each charge that the defect held. A relaxation stops, often at its first step in the second functional, once it is predicted to gain under 4 meV more in the first or 8 meV in the second, and that gain is counted. One that runs out of steps may have up to 50 meV left. The size correction (after Kumagai and Oba) uses a static permittivity of 8.8 to 15.2 by axis.", "Only its likeliest places were calculated, so a lower one may have been missed. Only the nearest neighbours are listed, so longer bonds may be left out. HSE06 often makes so wide a gap too narrow, by a few tenths of an eV or, in the widest, by over 2 eV, so levels may lie further from one edge or both than is given, and one just inside the true gap may be missed. The edges' error also passes into the formation energies of charged states, and of those with a shallow or localised carrier.", "The remaining notes are on the crystal's structure and ground state.", "Nd is calculated as trivalent, with its 4f electrons held in the core, so their moment and levels are left out. Its PAW file is pslibrary's, regenerated with an added f projector that was set by agreement with VASP.", "The gap in r²SCAN is usually too narrow, but the 4f levels that are left out, above all Pr's and Tb's, can really lie inside a wide gap, and make the real one narrower still.", "The ground state's values with spin–orbit coupling are our DFT code's without it, plus the changes that VASP finds in r²SCAN, since our DFT code can't add it with our PAW files that hold 4f electrons in the core."], "caution": "Some of these results are doubtful; see the notes after them.", "structure": {"cell": {"a": 8.866, "b": 5.947, "c": 16.839, "beta": 114.56}, "sites": [["Nd", "4e", 0.1396, 0.2313, 0.0996], ["I", "4e", 0.0703, 0.1863, 0.3507], ["I", "4e", 0.3591, 0.6393, 0.5225], ["I", "4e", 0.4168, 0.5916, 0.801], ["O", "4e", 0.0609, 0.0528, 0.703], ["O", "4e", 0.0931, 0.0894, 0.458], ["O", "4e", 0.0952, 0.609, 0.67], ["O", "4e", 0.1349, 0.5975, 0.4911], ["O", "4e", 0.3338, 0.5892, 0.8829], ["O", "4e", 0.3428, 0.1834, 0.2548], ["O", "4e", 0.3595, 0.0859, 0.9471], ["O", "4e", 0.3702, 0.5003, 0.1329], ["O", "4e", 0.4028, 0.0304, 0.1194]], "relaxed_in": "r²SCAN", "starting_structure": "a calculated one from the Materials Project"}, "values": {"host_band_gap_eV": 4.91, "stable_charges": [1], "further_charges_may_be_stable": true, "transition_levels": [], "formation_energy_with_fermi_level_at_valence_band_top_eV": {"+1": -1.28}, "formation_energy_with_fermi_level_in_mid_gap_eV": 1.18, "growth_for_these_energies": {"chemical_potentials_from_elements_at_0_K_eV": {"Li": -3.72}, "in_equilibrium_with": ["I₂ gas at 1000 K and 1 bar", "solid Nd₃IO₈ (structure by analogy)", "solid Li₅IO₆ from the Materials Project"]}}, "ground_state": {"method": "r²SCAN", "program": "our DFT code", "energy_above_hull_meV_per_atom": 0, "magnetic_order_without_4f_moments": "none"}, "notes_on_the_results": {"notes": ["Aligned by the mean electrostatic potential, HSE06's valence-band top lies 0.66 eV below r²SCAN's, and its conduction-band bottom 0.35 eV above r²SCAN's, whose gap is 3.90 eV with the supercell's settings. These values leave out spin–orbit coupling, which narrows the ground state's gap by 0.09 eV. The 4f electrons of Nd are held in the core, so any band edge, level or trapping that they would bring is left out. Unless it is said below, a deep level stays put while those edges move, so its depth changes by that edge's shift.", "At a charge of +1, it has 4 O at 1.97 to 2.25 Å. At a charge of −1, it has 4 O at 1.91 to 2.01 Å, and one O atom has moved 1.3 Å towards it.", "By these energies the crystal can't form from I₂ and O₂ at 1000 K and 1 bar (−1.06 eV for I and −1.10 eV for O), so the growth that needs the least of those gases is taken, whether or not it is the best. The competing phases have Nd only as trivalent, so a real phase with another valence could raise the defect's least cost. From its element at 0 K, whatever else that would form, it costs 3.72 eV less.", "The following capture's numbers are only for information, and aren't settled, since the energy of one of its two charges isn't. At a charge of −1 the defect can capture a hole from the valence-band top, which frees 2.86 eV. The atoms then move, by 6.9 amu^½ Å in mass-weighted distance, and give 1.29 eV to phonons, so the emission peaks at 1.57 eV. Of that relaxation, 0.23 eV is the correction for the cell's size, mostly for the ions' polarisation beyond it. The motion and its forces are only those within the cell. By the forces that set off that motion, the phonons' mean energy is 44 meV, and so the Huang–Rhys factor is 29. That makes the band 0.56 eV wide at half its height in the cold, and 0.68 eV at 300 K. The two states' parabolas cross 0.48 eV up, which is the classical barrier to capture without light. Any error in HSE06's gap passes into these energies. This capture is at the level (0/−1), 2.86 eV above the valence-band top and 2.04 eV below the conduction-band bottom. That isn't among the levels above, since the state at a charge of 0 misses being stable by 0.35 eV where it comes nearest. In that state, with one unpaired electron and 85% of the atoms' spin on one I and two O, it has 4 O at 1.96 to 2.03 Å, and one O atom has moved 0.9 Å towards it.", "At a charge of −1 the defect has more electrons than its kind usually holds. The extra electrons may be trapped on the host's atoms beside it, and no run shows whether they would be lower if trapped far away.", "A charge more negative than 0 would be unusual for this defect, and isn't counted. Whether a charge more negative than +1 is stable isn't known, since that turns on an energy that this method can't give.", "These numbers aren't settled, and are only for information. With the Fermi level at the valence-band top, the formation energy came out at 2.29 eV at a charge of 0 and 5.14 eV at −1. Counted from the valence-band top, the runs put the level (+1/−1) at 3.21 eV.", "With the Fermi level less than 1.28 eV above the valence-band top its energy is below zero, so it would form until it had pushed the Fermi level back."], "on_the_method": {"known_error": "This sort of defect wasn't checked systematically, but donors' levels deeper than 0.1 eV were 0.4 eV from measured ones on average, and anion vacancies' 0.6 eV; formation energies were 0.5 eV off for Schottky and Frenkel pairs, nearly all in halides, and a like calculation of neutral oxygen vacancies was 0.8 eV off."}}, "run_times": {"this_property": ["Our DFT code, r²SCAN single point (52 atoms, 12 k-points): 10 s on 16 vCPUs (AMD EPYC).", "Our DFT code, HSE06 single point with band energies (52 atoms, 8 k-points, bands at 2 k-points): 5.0 min on 32 vCPUs (Intel Xeon).", "Our DFT code, r²SCAN single point with band energies (52 atoms, 30 k-points, bands at 4 k-points): 18 s on 16 vCPUs (Intel Xeon).", "Our DFT code, r²SCAN DFPT Γ-point phonons, permittivity and Born charges with their ground state (52 atoms, 12 k-points, 48-point k-mesh for the field's response in a reduced basis): 86 min on 16 vCPUs (AMD EPYC).", "pydefect, finite-size charge corrections, 8 runs: 2 to 4 s each on 4 vCPUs (AMD EPYC), summing to 25 s.", "Its runs, timed or not, include those on the perfect crystal, and any on an element, but not those behind its hull of competing phases."]}}